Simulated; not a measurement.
{"step": "CH3C(C)C(CH2)CH2* + O* → CH3C(C)C(CH)CH2* + OH*", "face": "Ru(10-15)", "about": "Part of a network of reactions for the thermal atomic layer deposition of Ru on itself. The slab was cut from the crystal at rev-vdW-DF2's lattice (a = 2.711, c = 4.276 Å), and is 7.2 Å thick, with its lowest 50% of atoms held. It has narrow (0001) terraces, between steps of both close-packed sorts. In rev-vdW-DF2's tests of this slab with Cl, CO and an adatom, a finer k-mesh than the energies' moved an energy of adsorption by up to 0.01 eV (0.6%), a wider cell (where the site was the same) by 0.01 eV (0.6%), and more held layers by 0.13 eV (7.0%), where the percentages are of those energies' mean size.", "method": "Plane-wave PAW DFT in our DFT code. rev-vdW-DF2 made the structures and vibrations, from starts that learned potentials proposed, and r²SCAN+rVV10, optB88-vdW and RPBE are single points on those structures. optB88-vdW is close kin to rev-vdW-DF2, so their agreement shows little, and RPBE has no dispersion, so it binds large fragments too weakly. A star marks what is adsorbed. Each fragment is alone in its cell on a clean face, where a film that grows is crowded and rough. Energies are electronic, with no zero-point energy unless they say so. The slab is Ru80, with its lowest 40 atoms held, in a cell of 1.35 nm² by 22.5 Å, with a dipole correction. Its k-mesh is 2×2 shifted for structures and 3×3 for energies, which are extrapolated from a Gaussian smearing of 0.2 eV. Each energy had a search for lower electronic states. rev-vdW-DF2's also tested for a magnet, and the other methods have spin only where it found one. Wavenumbers are with the slab held still, so by the reduced mass the stretch of a bond to one of its atoms is too low, by up to about half where that atom is much the lighter. Reactants and products are each at their lowest found, and apart, from runs that aren't among those timed here. Atoms count as bonded within 1.22 times the sum of their covalent radii plus 0.1 Å, and hollows of different stacking aren't told apart.", "search": "The learned potential PET-MAD began 18 scans and 40 guesses with the bonds half made, and refined the lowest, which it also tried at 24 other places. Another learned potential climbed from 32 copies of the lowest tops. DFT tried 3 of the lowest paths, and a lower one may exist. Moves between sites and conformers are taken to be faster than the step. One calculator jumped between all these structures, which is the likely cause of any warning on its trajectory's energy.", "known_errors": ["Against 15 barriers of small molecules on Ru, Rh, Ir and NiAl, derived from measurements (three are those of functionals that match molecular beams, one of them RPBE), the mean absolute error was 0.41 eV (46% of the mean size) in rev-vdW-DF2, 0.50 (55%) in r²SCAN+rVV10, 0.35 (39%) in optB88-vdW and 0.16 (18%) in RPBE. On average rev-vdW-DF2 put the 7 from the gas 0.56 eV (77%) too low, the 5 splittings on the surface 0.29 eV (31%) too low and the 3 recombinations 0.28 eV (22%) too high. In rev-vdW-DF2, 29 differences between them of over 0.2 eV (0.87 on average) were 58% off, and 86% had the right sign. So rev-vdW-DF2 missed our pass mark (0.2 eV and 25%, with differences under 50% off and 85% right in sign). RPBE met it. Trends between faces are barely tested. No measured case had a halogen, a precursor or a large ligand, or was on Mo or a silicide.", "A random 162 steps were searched again on PET-MAD alone, about three times as hard and from another seed. In rev-vdW-DF2 its top was over 0.1 eV lower (about 14% of a typical barrier) in 24, and that much higher in 11. Only 10 of the lower ones were converged saddles that lead to the products, and those were at most 0.5 eV lower.", "As a test of the program alone, VASP made r²SCAN+rVV10 single points on the same structures for 1099 steps of smaller fragments without spin. Its barriers differed from our DFT code's by a mean 0.004 eV (0.6% of their mean size), and by at most 0.03."], "outcome": "The top is a saddle that was converged on DFT's forces, with a negative curvature along its mode. DFT relaxations from its two sides gave the structures before and after it. Those could stop at 0.05 eV/Å, so either may be a shelf and no true minimum.", "top_above_the_reactants_eV": {"rev-vdW-DF2": 1.92, "r²SCAN+rVV10": 2.07, "optB88-vdW": 2.04, "RPBE": 2.19, "range": "0.27 eV, 13% of their mean size (0.15 eV without RPBE)"}, "reaction_energy_eV": {"rev-vdW-DF2": 0.6, "r²SCAN+rVV10": 0.58, "optB88-vdW": 0.8, "RPBE": 0.67, "range": "0.22 eV, 33% of their mean size (0.22 eV without RPBE)", "signs": "agree"}, "rates": {"about": "By transition-state theory, at kT/h over the highest in free energy of the top and the two sides, with no tunnelling, diffusion or count of equivalent paths. Where two fragments meet, a constant is per site, and is to be multiplied by both coverages. The adsorbate's atoms vibrate harmonically on a rigid slab, with imaginary modes and those under 50 cm⁻¹ raised to that, which understates the entropy of what is loosely bound.", "°C": [200, 300, 400], "forward": {"rev-vdW-DF2_zero_point_change_to_the_top_eV": -0.19, "rev-vdW-DF2_prefactor_over_the_top_at_300_°C_per_s": "4.7e+12", "log10_rate_constant_per_s": {"rev-vdW-DF2": [-5.8, -2.6, -0.3], "r²SCAN+rVV10": [-7.5, -3.9, -1.4], "optB88-vdW": [-7.1, -3.6, -1.1], "RPBE": [-8.7, -5.0, -2.3], "range": [2.9, 2.4, 2.0], "range_without_RPBE": [1.7, 1.3, 1.1]}}, "backward": {"rev-vdW-DF2_zero_point_change_to_the_top_eV": -0.08, "rev-vdW-DF2_prefactor_over_the_top_at_300_°C_per_s": "2.3e+12", "log10_rate_constant_per_s": {"rev-vdW-DF2": [-0.9, 1.4, 3.1], "r²SCAN+rVV10": [-2.7, -0.1, 1.8], "optB88-vdW": [-0.1, 2.1, 3.6], "RPBE": [-3.0, -0.4, 1.5], "range": [2.9, 2.5, 2.1], "range_without_RPBE": [2.6, 2.2, 1.8]}}}, "in_rev-vdW-DF2": {"apart": {"CH3C(C)C(CH2)CH2*": "C to 3 Ru; C to 1 Ru (×3); C to 2 Ru", "O*": "O to 2 Ru", "CH3C(C)C(CH)CH2*": "C to 4 Ru; C to 1 Ru (×3); C to 3 Ru; H to 1 Ru", "OH*": "O to 2 Ru"}, "along_the_path": {"before": {"eV_against_the_top_on_the_structures_mesh": -0.6, "parting_C8–H9_Å": 1.1, "forming_H9–O14_Å": 2.16, "bonded": "C to 4 Ru; C to 1 Ru (×3); C to 2 Ru; H to 1 Ru; O to 2 Ru"}, "top": {"eV_against_the_top_on_the_structures_mesh": 0.0, "parting_C8–H9_Å": 1.38, "forming_H9–O14_Å": 1.22, "bonded": "C to 4 Ru; C to 1 Ru (×3); C to 2 Ru; O to 2 Ru"}, "after": {"eV_against_the_top_on_the_structures_mesh": -0.66, "parting_C8–H9_Å": 2.83, "forming_H9–O14_Å": 0.98, "bonded": "C to 4 Ru; C to 1 Ru (×3); C to 2 Ru; O to 2 Ru"}}, "at_the_top": {"bonds_to_the_slab_Å": {"C1–Ru(s)": [2.07, 2.15, 2.15, 2.53], "C2–Ru(s)": [2.29], "C7–Ru(s)": [2.3], "C8–Ru(s)": [2.13, 2.22], "C11–Ru(s)": [2.26], "O14–Ru(s)": [1.99, 2.04]}, "own_bonds_Å": {"C1–C2": 1.48, "C2–C3": 1.51, "C2–C7": 1.45, "C7–C8": 1.47, "C8–H9": 1.38, "C7–C11": 1.47, "H9–O14": 1.22}, "bader_charge_e": -1.63, "bader_charges_e": {"C1": -0.51, "C2": -0.08, "C3": 0.02, "C7": -0.07, "C8": -0.47, "C11": -0.17, "O14": -0.93}, "work_function_eV": {"clean": 4.87, "with_it": 4.67}, "d_band_centre_of_the_bonded_atoms_when_clean_eV": -1.43, "largest_move_of_a_slab_atom_Å": 0.23, "wavenumbers_cm-1": "1350i 111 131 173 201 241 265 277 313 323 372 421 455 501 520 552 580 594 654 661 734 904 913 953 975 997 1092 1120 1167 1237 1295 1316 1346 1393 1411 1428 2713 2907 2940 2966 3013 3023", "structure_Å": "C1 0.00 0.00 0.14; C2 -1.12 -0.18 1.08; C3 -1.10 -1.31 2.08; H4 -2.10 -1.53 2.48; H5 -0.45 -1.03 2.92; H6 -0.69 -2.23 1.63; C7 -2.00 0.96 1.23; C8 -1.43 2.19 0.66; H9 -0.20 2.64 1.10; H10 -1.87 3.17 1.01; C11 -3.34 0.96 1.83; H12 -3.57 0.09 2.47; H13 -3.61 1.91 2.33; O14 0.93 3.05 1.27; Ru(s) -0.51 1.55 -1.26; Ru(s) -0.21 -1.22 -1.53; Ru(s) 1.80 1.77 -0.05; Ru(s) 1.93 -0.91 -0.12; Ru(s) -2.55 -0.13 -0.71; Ru(s) -2.91 2.65 -0.80; Ru(s) -4.77 1.02 0.08; Ru(s) 1.48 4.42 -0.08"}}, "run_times": ["a search for a fragment's poses with the learned potential PET-MAD (93 atoms): 829 s on 16 vCPUs (AMD EPYC).", "a search for a step's saddles with the learned potential PET-MAD (94 atoms): 881 s on 16 vCPUs (AMD EPYC).", "rev-vdW-DF2 search for a saddle and its ends in our DFT code, with the learned potential PET-MAD choosing the steps, 2 runs (94 atoms): 603 to 1,034 s each on 16 vCPUs (AMD EPYC, Intel Xeon).", "rev-vdW-DF2 relaxation of a slab in our DFT code (80 atoms): 45 s on 16 vCPUs (AMD EPYC).", "rev-vdW-DF2 single point on a slab in our DFT code, with a search for lower electronic states, 3 runs (80 to 94 atoms): 29 to 483 s each on 16 vCPUs (AMD EPYC).", "r²SCAN+rVV10 single point on a slab in our DFT code, with a search for lower electronic states, 2 runs (80 to 94 atoms): 156 to 874 s each on 16 vCPUs (AMD EPYC, Intel Xeon).", "optB88-vdW single point on a slab in our DFT code, with a search for lower electronic states, 2 runs (80 to 94 atoms): 54 to 212 s each on 16 vCPUs (AMD EPYC, Intel Xeon).", "RPBE single point on a slab in our DFT code, with a search for lower electronic states, 2 runs (80 to 94 atoms): 37 to 167 s each on 16 vCPUs (AMD EPYC, Intel Xeon).", "searches for saddles and their ends with a learned potential, and not DFT (94 atoms): 19 s on one shared H100.", "rev-vdW-DF2 force constants of an adsorbate by finite differences in our DFT code, 3 runs (94 atoms): 596 to 1,114 s each on 16 vCPUs (AMD EPYC, Intel Xeon)."]}